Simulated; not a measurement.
{"formula": "Zn3GeTe2F6", "space_group": "C2", "property": "relaxed structure and formation energy", "method": {"name": "r²SCAN", "program": "dft", "known_error": "On oxides and halides in our tests, it missed measured formation enthalpies by 0.07 eV per atom and volumes by 1% on average. Its competing phases and elements may have used any of our builds. Put on one zero, their energies agreed within 0.13 meV per atom in nine of ten, but about one magnetic run in fifty ended in another state."}, "notes": ["A learned potential took the relaxation's first steps, and DFT finished it. No distortion of lower symmetry was looked for, except any that an order of spins or orbitals brings, so the crystal may be unstable against one.", "The values with spin–orbit coupling rest on a further run, with no atom moved. All the others leave it out.", "The hull is built from a list of measured and predicted phases of these elements, in the same method. Most of those were relaxed by a learned potential and then loosely by DFT, which in a few left the potential's cell as it was.", "A label such as Zn1 counts that element's sites, in the structure's order.", "Our list of phases has no other structure of this formula, so none was compared.", "The gap of a halide in r²SCAN is typically 25 to 35% too narrow, by our tests.", "With spin–orbit coupling a gap in r²SCAN is usually too narrow, so it needn't be nearer the real one than the gap without."], "values": {"formation_energy_eV_per_atom": -1.914, "energy_above_hull_meV_per_atom": 44, "cohesive_energy_eV_per_atom": 3.42, "band_gap_eV": 2.43, "gap_is_direct": true, "least_direct_gap_eV": 2.43, "density_g_per_cm3": 5.19, "volume_Å3_per_atom": 17.01, "magnetic_order": "none", "formation_energy_with_spin_orbit_eV_per_atom": -1.91, "band_gap_with_spin_orbit_eV": 2.28, "least_direct_gap_with_spin_orbit_eV": 2.28, "dimensions_of_bonding": 3, "is_polar": true, "nearest_neighbours_Å": {"Ge–F": 1.77, "Zn–F": 2.01, "Zn–Te": 2.58}, "neighbours": {"Zn1": "2 F at 2.01 Å (95° apart) and 2 Te at 2.58 Å [ZnF₂Te₂, with angles of 95, 112 and 140°]", "Zn2": "2 F at 2.10 and 2.67 Å and 3 Te (1 at 2.60, 1 at 2.64 and 1 at 2.70 Å) [ZnF₂Te₃ trigonal bipyramid; 1 more F at 3.18 Å]", "Ge": "6 F (2 at 1.77, 2 at 1.81 and 2 at 1.84 Å) [GeF₆ octahedron]", "Te": "4 Zn at 2.58 to 2.70 Å", "F1 and F2": "1 Ge at 1.81 to 1.84 Å and 1 Zn at 2.01 to 2.10 Å (Ge–F–Zn 130 to 132°)", "F3": "1 Ge at 1.77 Å and 1 Zn at 2.67 Å (Ge–F–Zn 141°)"}, "shortest_distances_of_other_pairs_Å": {"Zn–Ge": 3.51, "Zn–Zn": 3.77}, "lowest_mixture_of_other_formulas": [{"formula": "ZnGeF6", "space_group": "R-3", "share_of_atoms": 0.667, "formation_energy_eV_per_atom": -2.653, "structure_is_by_analogy": true}, {"formula": "ZnTe", "space_group": "F-43m", "share_of_atoms": 0.333, "formation_energy_eV_per_atom": -0.568, "structure_is_from": "the Materials Project"}], "energy_above_that_mixture_meV_per_atom": 44}, "structure": {"cell": {"a": 12.852, "b": 7.032, "c": 4.533, "beta": 94.61}, "sites": [["Zn", "2a", 0, 0, 0], ["Zn", "4c", 0.2107, 0.3165, 0.7408], ["Ge", "2b", 0, 0.6191, 0.5], ["Te", "4c", 0.1774, 0.1258, 0.2256], ["F", "4c", 0.0609, 0.8078, 0.7347], ["F", "4c", 0.0611, 0.4366, 0.7352], ["F", "4c", 0.1108, 0.6253, 0.2918]], "relaxed_in": "r²SCAN", "before_relaxation": {"source": "a calculated one from the Alexandria database", "space_group": "C2", "cell": {"a": 13.189, "b": 7.091, "c": 4.621, "beta": 95.99}, "sites": [["Zn", "2a", 0, 0, 0], ["Zn", "4c", 0.2116, 0.3105, 0.739], ["Ge", "2b", 0, 0.6141, 0.5], ["Te", "4c", 0.1784, 0.1209, 0.2213], ["F", "4c", 0.061, 0.8056, 0.7365], ["F", "4c", 0.0616, 0.4288, 0.7362], ["F", "4c", 0.1095, 0.6194, 0.2989]]}}, "notes_on_the_results": {"notes": ["Through its 2 Te and 2 F, Zn1 shares corners with 6 Zn (Zn–Te–Zn 92 to 126°) and 2 Ge. Through its 3 Te and 2 F, Zn2 shares corners with 9 Zn (Zn–Te–Zn 92 to 126°) and 2 Ge. Through its 6 F, Ge shares corners with 6 Zn.", "The formation energy is relative to hcp Zn, diamond Ge, trigonal Te and F₂ molecules.", "No moments survive from a start with parallel spins.", "The band gap is direct, at Γ."]}, "run_times": {"relaxation_and_ground_state": ["The learned potential PET-MAD, first guess at the structure, which DFT may not use (12 atoms): 14 s on 4 vCPUs (Intel Xeon).", "r²SCAN single point, 3 runs (12 atoms): from 9 s (32 k-points) to 26 s (192 k-points) on 4 vCPUs (AMD EPYC), summing to 53 s.", "r²SCAN relaxation (12 atoms, 48 k-points, 5 steps): 19 s on 4 vCPUs (AMD EPYC).", "r²SCAN single point with band energies (12 atoms, 48 k-points, bands at 107 k-points): 14 s on 16 vCPUs (AMD EPYC).", "r²SCAN single point with band energies (12 atoms, 48 k-points, bands at 5 k-points): 10 s on 4 vCPUs (AMD EPYC).", "r²SCAN+SOC single point with band energies, 2 runs (12 atoms, 32 k-points): 10 s (bands at 10 k-points) and 14 s (with a search for the band edges over many further k-points) on 16 vCPUs (AMD EPYC).", "Together these used 17 vCPU-minutes."]}}